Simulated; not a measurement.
{"material": "amorphous Sn₅₂Ge₂₈W₂₀ oxide", "nominal_atomic_percent": {"Ge": 8.75, "O": 68.75, "Sn": 16.25, "W": 6.25}, "how_its_cells_were_made": "The learned potential PET-MAD-S 1.6 cooled 6 melts of about 100 atoms (starting temperature 3400 to 3800 K) at 75 to 84 K/ps, with its pressure corrected to DFT's, to 45% of their starting temperature, and then to 300 K in a few ps. VASP, in r²SCAN+rVV10 without spin, then relaxed each glass's atoms and volume at 0 K. Springs kept the hot anions from pairing. So fast a quench leaves more disorder than a real glass has, and the composition may really crystallise or unmix.", "cells": 6, "density": {"method": "The volume that VASP's r²SCAN+rVV10 gave after the learned potential's quench.", "known_error": "It was 4% from the measured density (root mean square) in 45 oxide glasses and dense films.", "g_per_cm3": 5.82}, "thermal_conductivity": {"method": "Calculated by the harmonic theory of Allen and Feldman, in r²SCAN+rVV10 without spin, by our plane-wave PAW DFT code. That relaxed each cell's atoms again at its volume, to 0.003 eV/Å, and found its force constants by perturbation theory, at 500 eV and Γ. They were interpolated to 4×4×4 wavevectors, with the long-ranged forces of the Born charges. A mode's diffusivity sums its couplings to the others by the heat flux, and we gave that sum's delta function a Gaussian's standard deviation of 1.1 to 1.2 meV, which is four spacings of the lower half of the modes. The modes have Bose–Einstein statistics, and the structure is frozen at every temperature. Anharmonicity, the long free paths of sound waves, any electrons' heat and a film's interfaces are left out.", "known_error": "It usually reads low, and it failed its check on films. For about 55 bulk oxide glasses at room temperature, it gave a median 0.8 of the measured value, and 0.65 to 1.1 for eight in ten. About a quarter of those were measured as diffusivities, which we multiplied by our own heat capacities. For 19 oxide and nitride films the median was 0.8 too, but that range was 0.5 to 1.6, and it predicted the changes between one laboratory's films no better than assuming none. In–Zn and In–Ga–Zn oxides read 0.45 to 0.75, and no oxide of Hf or Zr could be checked. Other temperatures are nearly unchecked, and the cold values can be much lower still, as Si₃N₄'s was at 100 K.", "numerical_tests": "In tests on three to fourteen oxide cells each, other k-points, a higher cutoff or HSE06 moved the value at 300 K by under 2%. Twice the atoms moved Al₂O₃'s by 2%, and SiO₂'s by −1 ± 8%. VASP's force constants, with our own sum, agreed within 3% in two cells.", "cautions": ["Some of these results are doubtful; see the notes after them."], "at_300_k_w_per_m_k": 0.6, "its_standard_error_over_the_cells": 0.03, "by_cell_at_300_k_w_per_m_k": {"1": 0.592, "2": 0.707, "3": 0.509, "4": 0.644, "5": 0.556, "6": 0.591}, "thermal_diffusivity_at_300_k_mm2_per_s": 0.272, "by_temperature_w_per_m_k": {"100 K": 0.341, "150 K": 0.445, "200 K": 0.514, "250 K": 0.564, "300 K": 0.6, "400 K": 0.647, "500 K": 0.674, "600 K": 0.69}, "notes_on_the_results": {"cautions": ["In cells 1 and 4, some interpolated modes away from Γ are imaginary, and are left out."]}}, "minimum_thermal_conductivity": {"method": "Cahill and Pohl's formula, for comparison, with the speeds of sound from Voigt's averages of VASP's r²SCAN+rVV10 elastic constants. For those a learned potential proposed how the ions follow a strain.", "known_error": "For about 75 oxides and nitrides, the value at 300 K was a median 1.0 times the measured one, and 0.7 to 1.6 for eight in ten. Such cells' Young's moduli average about a fifth under the measured ones, so the speeds are probably a tenth low.", "longitudinal_and_transverse_speeds_km_per_s": [4.21, 2.34], "at_300_k_w_per_m_k": 0.8, "at_high_temperature_w_per_m_k": 0.86}, "thermodynamics": {"method": "Our harmonic sums over the same r²SCAN+rVV10 modes of our DFT code, at constant volume.", "known_error": "They weren't checked against measurements. They leave out anharmonicity, expansion, the glass transition and the configurational entropy.", "heat_capacity_j_per_g_k": {"100 K": 0.162, "150 K": 0.238, "200 K": 0.297, "250 K": 0.343, "300 K": 0.378, "400 K": 0.425, "500 K": 0.453, "600 K": 0.471}, "vibrational_entropy_at_300_k_j_per_k_and_mole_of_atoms": 19.7, "zero_point_energy_mev_per_atom": 73.6}, "vibrations": {"method": "Our sums over the same harmonic r²SCAN+rVV10 modes and Allen–Feldman diffusivities of our DFT code, with the cells pooled. A participation ratio is 1 where all atoms share a mode's energy equally.", "known_error": "They weren't checked against measurements. In four cells of various glasses, VASP's wavenumbers agreed within about 5 cm⁻¹ (root mean square). So small a cell describes the lowest band poorly, and overstates a localised mode's participation ratio.", "columns": ["per cent of the modes", "their mean diffusivity in mm²/s", "per cent of the conductivity at 300 K", "their mean participation ratio at Γ", "per cent of the infrared intensity at Γ, by the Born charges of every cell"], "by_wavenumber_per_cm": {"0 to 100": [9.9, 0.51, 25.3, 0.26, 1.0], "100 to 200": [18.0, 0.342, 29.8, 0.37, 4.9], "200 to 300": [17.2, 0.264, 20.4, 0.39, 11.0], "300 to 400": [11.7, 0.176, 8.4, 0.29, 11.1], "400 to 500": [11.3, 0.146, 5.8, 0.21, 12.6], "500 to 600": [9.2, 0.151, 4.1, 0.18, 14.0], "600 to 700": [6.1, 0.148, 2.2, 0.13, 13.4], "700 to 800": [7.0, 0.177, 2.3, 0.14, 16.5], "800 to 900": [5.9, 0.179, 1.6, 0.13, 11.5], "900 to 1000": [2.8, 0.065, 0.2, 0.06, 3.3], "1000 to 1100": [0.8, 0.006, 0.0, 0.02, 0.6]}}, "dielectric_response": {"method": "Perturbation theory in r²SCAN+rVV10 by our DFT code, on a shifted 2×2×2 mesh, with the ions' part from the harmonic modes at Γ. One soft mode can dominate that part in a cell, so these are medians over every cell.", "known_error": "These weren't themselves checked against measurements. In 356 oxide cells both constants were a median 2% above those of a method in VASP, whose static constant erred by about 25% against measured oxides. That one was 1.6 to 1.8 times too high for five of nine films with much La or Zr, and only 0.4 to 0.6 of the four highest measured constants, those of Nb₂O₅, SrTa₂O₆, LaLuO₃ and a bismuth borate.", "electronic_dielectric_constant": 3.76, "static_dielectric_constant": 12.5, "mean_born_charges_e": {"Ge": 3.58, "O": -1.96, "Sn": 4.15, "W": 5.52}}, "run_times": ["r²SCAN+rVV10 relaxation, perturbation theory with a field and Allen–Feldman sums in our DFT code, 6 runs (99 to 102 atoms): 568 to 626 s each on 16 vCPUs (AMD EPYC)."]}